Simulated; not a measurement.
{"formula": "AuZnSb2", "space_group": "Cm", "property": "electric field gradients and quadrupole couplings", "method": {"name": "r²SCAN", "program": "dft", "known_error": "These runs use's own PAW data, which differ from the ground state's."}, "notes": ["The gradients are for atoms at rest. Vzz is the tensor's principal value of largest size. A coupling is the size of eQVzz/h, for the isotope's tabulated quadrupole moment Q (Stone, IAEA, INDC(NDS)-0833, 2021). A site's number counts its element's sites in the structure's order.", "Spin–orbit coupling is left out, which can move the gradients at and beside Au and Sb. In our tests it moved some heavy elements' by next to nothing, and Bi's in Bi₂Se₃ by over half."], "caution": "Some of these results are doubtful; see the notes after them.", "values": {"sites": {"Au": {"Vzz_1e21_V_per_m2": -21.7, "asymmetry": 0.01, "Vzz_axis": "along its bonds to Sb and Zn", "isotope": "197Au", "quadrupole_coupling_size_MHz": 287, "highest_NQR_line_MHz": 144}, "Zn": {"Vzz_1e21_V_per_m2": -7.71, "asymmetry": 0.17, "isotope": "67Zn", "quadrupole_coupling_size_MHz": 22.7, "highest_NQR_line_MHz": 6.78}, "Sb1": {"Vzz_1e21_V_per_m2": -25.3, "asymmetry": 0.22, "isotope": "121Sb", "quadrupole_coupling_size_MHz": 332, "highest_NQR_line_MHz": 98.8}, "Sb2": {"Vzz_1e21_V_per_m2": -14.7, "asymmetry": 0.19, "isotope": "121Sb", "quadrupole_coupling_size_MHz": 193, "highest_NQR_line_MHz": 57.6}}}, "structure": {"cell": {"a": 8.111, "b": 3.959, "c": 6.284, "beta": 112.01}, "sites": [["Au", "2a", 0, 0, 0], ["Zn", "2a", 0.2362, 0, 0.8128], ["Sb", "2a", 0.4544, 0, 0.5937], ["Sb", "2a", 0.7714, 0, 0.2234]], "relaxed_in": "r²SCAN", "starting_structure": "a calculated one from the Alexandria database"}, "ground_state": {"method": "r²SCAN", "program": "dft", "energy_above_hull_meV_per_atom": 116, "magnetic_order": "none"}, "notes_on_the_results": {"notes": ["By Löwdin's projections in the DFT code, Au's d orbitals hold 9.70 electrons, and dxy + dx²−y² − (dxz + dyz)/2 − dz² is +0.05, with z along the axis of Vzz. These counts move charge from anions to cations, so they compare only between sites with like neighbours, and to about 0.03 electron. A positive imbalance makes Vzz more positive, but uneven p orbitals, which aren't counted, often outweigh it.", "The gradient at Au is less sure than the known error says. Those of linear gold(I) were 11 to 38% too small, and those of square-planar gold(III) up to 1.9 mm/s off, most of all where the measured one is near zero.", "At Zn, Sb1 and Sb2, a coarser mesh of k-points may change the gradient by up to a quarter, or by 0.04 × 10²¹ V/m² where it is small."]}, "run_times": {"this_property": ["r²SCAN single point with electric field gradients (4 atoms, 11,264 k-points): 88 s on 16 vCPUs (Intel Xeon).", "r²SCAN single point with electric field gradients on a coarser k-mesh as a check (4 atoms, 4,608 k-points): 3.9 min on 4 vCPUs (Intel Xeon).", "r²SCAN single point (4 atoms, 2,304 k-points): 34 s on 16 vCPUs (Intel Xeon).", "Together these used 48 vCPU-minutes."]}}